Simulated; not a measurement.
{"formula": "Pt2TeSe", "space_group": "R3m", "property": "orbital make-up of the electronic states", "method": {"name": "r²SCAN+rVV10, with Löwdin's projections of the states", "program": "our DFT code", "known_error": "In our tests on 61 crystals, our DFT code and VASP agreed within 0.05 eV on a centre and 1 point on a share nine times in ten, but another choice of orbitals often changes a share by 10 to 60% of itself, and typically moves a centre by 0.1 eV, or by 0.3 for an early metal's d and 0.7 for a metal's p."}, "notes": ["Our DFT code projects the states on free atoms' orbitals, made orthogonal by Löwdin's method, and our own script averages over energy, so counts and shares are approximate.", "A shell's centre is the mean energy of the middle 80% of its filled states, over all its element's atoms, and its marks are the means around their 10% and 90% points. Its count includes its share of the bonds, so a formally empty shell has one too.", "Energies are from the Fermi level, and states are counted down to −12 eV, or −17 for Te 5s, Te 5p and Se 4p. A shell may have gaps between its marks, so its centre is a mean and needn't be a level. Weight in a distant band can pull a mark far out, and the centre too.", "Densities of states are of both spins, and are converged to about 5%, except beside narrow peaks and in dips. Those at the Fermi level are averaged over about 0.1 eV, so beside a steep edge they take in its tail.", "The rest of the states lies in shells that aren't named, such as most elements' outer s, or in no orbital, as between the atoms. Most metals' empty p shells aren't projected on, so their neighbours' counts and shares take in part of that weight.", "These states are calculated without spin–orbit coupling, which would split Pt 5d, Se 4p and Te 5p."], "values": {"filled_shells": {"Pt 5d": {"electrons_per_atom": 8.8, "centre_eV": -3.43, "lower_mark_eV": -5.7, "upper_mark_eV": -1.5}, "Te 5s": {"electrons_per_atom": 1.9, "centre_eV": -11.7, "lower_mark_eV": -12.7, "upper_mark_eV": -5.4}, "Te 5p": {"electrons_per_atom": 4.0, "centre_eV": -3.65, "lower_mark_eV": -6.4, "upper_mark_eV": -0.6}, "Se 4p": {"electrons_per_atom": 4.3, "centre_eV": -4.01, "lower_mark_eV": -6.5, "upper_mark_eV": -0.7}}, "states_at_the_fermi_level_per_eV_per_atom": 0.48, "mean_states_per_eV_per_atom_in_ranges_from_the_fermi_level": {"−1.5 to 0 eV": 0.59, "−0.3 to 0 eV": 0.52, "0 to 0.3 eV": 0.45, "0 to 1.5 eV": 0.33}, "shares_at_the_fermi_level_percent": {"Se 4p": 31, "Te 5p": 30, "Pt 5d": 29, "Te 5s": 1, "the rest": 9}, "states_at_the_fermi_level_per_eV_per_atom_of_its_element": {"Pt 5d": 0.28, "Te 5s": 0.017, "Te 5p": 0.58, "Se 4p": 0.59}}, "structure": {"cell": {"a": 3.848, "c": 19.864}, "sites": [["Pt", "3a", 0, 0, 0], ["Pt", "3a", 0, 0, 0.2559], ["Te", "3a", 0, 0, 0.5229], ["Se", "3a", 0, 0, 0.7204]], "relaxed_in": "r²SCAN+rVV10", "starting_structure": "a calculated one from the Alexandria database"}, "ground_state": {"method": "r²SCAN+rVV10", "program": "our DFT code", "energy_above_hull_meV_per_atom": 53, "magnetic_order": "none"}, "notes_on_the_results": {"notes": ["Within 1.5 eV of the Fermi level the density of states, per eV and atom and averaged over about 0.1 eV, is highest (0.85) at the lower end of that range. Within 1.5 eV of the Fermi level it is lowest (0.20) at +1.15 eV."]}, "run_times": {"this_property": ["Our DFT code, r²SCAN+rVV10 single point with density of states (4 atoms, 11×11×11 k-mesh, 20×20×20 k-mesh for the density of states): 18 s on 16 vCPUs (AMD EPYC)."]}}